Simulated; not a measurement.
{"formula": "BiSbO4", "space_group": "C2/c", "property": "the electronic and static permittivities, Born charges and optical vibrations at Γ", "method": {"name": "the dielectric response, starting from the crystal as relaxed in HSE06+D3", "program": "our DFT code", "run_in": "HSE06+D3", "as_run": ["Our DFT code calculated the response to a field and the vibrations at Γ by perturbation theory in HSE06+D3, for the relaxed crystal. The force constants come from a coarser k-mesh than usual, and are corrected by the change that r²SCAN shows between the two."], "by_quantity": ["birefringence: HSE06+D3, of the electrons alone, at long wavelengths; in size", "refractive index: HSE06+D3, of the electrons alone, at long wavelengths"], "in_general": "Perturbation theory gives the electronic permittivity and, except in most magnets, the Born charges. Where it can't take the ground state's functional, another stands in. Harmonic vibrations give the ions' part. Against measurements, r²SCAN's electronic permittivity was typically 5% off (HSE06's 2%), at worst 31% high or 66% low, and the top frequency 3%. Across 120 crystals, r²SCAN's static permittivity was typically 4% off below 20, and 21% above. Our DFT code gives the electrons' response and force constants. A repeat uses VASP. Our own scripts take slopes where runs give only forces or Berry phases, impose symmetry and sum rules, find the modes, and apply Gonze and Lee's formulas."}, "notes": ["Our DFT code calculated the response to a field and the vibrations at Γ by perturbation theory in HSE06+D3, for the relaxed crystal. The force constants come from a coarser k-mesh than usual, and are corrected by the change that r²SCAN shows between the two."], "values": {"electronic_permittivity": 4.69, "static_permittivity": 19.7, "refractive_index": 2.166, "birefringence": 0.094, "lowest_optical_vibration_at_Γ_in_cm⁻¹": 62, "highest_vibration_at_Γ_without_the_longitudinal_shift_in_cm⁻¹": 812, "highest_vibration_at_Γ_with_the_longitudinal_shift_in_cm⁻¹": 812}, "structure": {"cell": {"a": 11.931, "b": 4.869, "c": 5.422, "beta": 105.69}, "sites": [["Bi", "4e", 0, 0.2417, 0.25], ["Sb", "4c", 0.25, 0.25, 0], ["O", "8f", 0.096, 0.092, 0.9626], ["O", "8f", 0.1874, 0.4521, 0.6743]], "relaxed_in": "HSE06+D3", "starting_structure": "a measured one from the Crystallography Open Database"}, "notes_on_the_results": {"notes": ["Electronic permittivity ε∞, with the ions held: 4.52 along b, and from 4.64 to 4.93 in the plane of a and c, with a mean of 4.69. Well below the gap and above the vibrations, the mean gives a refractive index of 2.166, and the birefringence is 0.094.", "Born charges in e, as means over directions: Bi +4.48 (principal values +4.18, +4.30 and +4.95), Sb +5.33 (principal values +4.68, +5.54 and +5.78), O1 −2.51 (principal values −3.37, −2.85 and −1.32), O2 −2.39 (principal values −3.13, −2.24 and −1.80).", "Static permittivity, with the ions free and the cell held: 14.4 along b, and from 19.5 to 25.1 in the plane of a and c, with a mean of 19.7. Of the 15.0 that the ions add to the mean, 3.59 comes from the vibration at 161 cm⁻¹ (kinetic energy 43% O, 37% Bi and 21% Sb), 2.72 from that at 79 cm⁻¹ (44% Bi, 39% Sb and 17% O) and 2.18 from that at 265 cm⁻¹ (80% O and 20% Sb). The polar vibrations' mean frequency, weighted by what each adds and taken over inverse squares, is 147 cm⁻¹.", "Optical vibrations at Γ, without the longitudinal shift, run from 62 to 812 cm⁻¹, and number 33. The lowest one's kinetic energy is 99% Bi, and the highest one's 100% O. With the field that a long polar wave brings, the polar vibrations reach 787 cm⁻¹ at most, so the highest frequency is still the 812 of one that isn't polar."]}, "run_times": {"this_calculation": ["Our DFT code, HSE06+D3 DFPT Γ-point phonons with their ground state (12 atoms, 30 k-points): 2.2 min on 16 vCPUs (AMD EPYC).", "Our DFT code, r²SCAN DFPT Γ-point phonons with their ground state, 2 runs (12 atoms): 8 s (30 k-points) and 41 s (60 k-points) on 16 vCPUs (AMD EPYC).", "Our DFT code, HSE06 single point (12 atoms, 16 k-points): 10 s on 16 vCPUs (Intel Xeon).", "Our DFT code, HSE06 DFPT permittivity and Born charges with their ground state, 2 runs (12 atoms): 3.0 min (16 k-points) and 4.8 min (64 k-points) on 16 vCPUs (AMD EPYC).", "Together these used 2.9 vCPU-hours."]}}